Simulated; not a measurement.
{"formula": "Y3Ga3Si2", "space_group": "Cmcm", "property": "plasma frequency and Fermi velocity", "method": {"name": "r²SCAN", "program": "The DFT code and BoltzTraP2 26.3.1", "known_error": "In our tests on 28 metals, its plasma frequencies missed the measured ones by 13% in the median and were mostly too high, most of all in the magnets Fe and FeSn, at 1.7 and 2.6 times the measured."}, "notes": ["BoltzTraP2 interpolated the bands from 321 irreducible k-points. The sums over the Fermi surface are at 300 K, without spin–orbit coupling. The plasma frequency is Drude's, unscreened. All electrons are taken to have one mean free path λ, which isn't calculated. Correlations that make electrons heavier are left out."], "values": {"plasma_frequency_eV": 2.9, "rms_fermi_velocity_1e5_m_per_s": 3.88, "resistivity_times_mean_free_path_1e-16_ohm_m2": 24.4, "lowest_plasma_frequency_eV": 2.81, "highest_plasma_frequency_eV": 3.07, "resistivity_times_mean_free_path_along_best_axis_1e-16_ohm_m2": 21.3, "resistivity_times_mean_free_path_along_worst_axis_1e-16_ohm_m2": 26.8}, "structure": {"cell": {"a": 4.03, "b": 10.872, "c": 15.213}, "sites": [["Y", "4c", 0, 0.0696, 0.25], ["Y", "8f", 0, 0.3568, 0.0924], ["Ga", "4c", 0, 0.8009, 0.25], ["Ga", "8f", 0, 0.0736, 0.0567], ["Si", "8f", 0, 0.348, 0.6212]], "relaxed_in": "r²SCAN", "starting_structure": "a calculated one from the Alexandria database"}, "ground_state": {"method": "r²SCAN", "program": "dft", "energy_above_hull_meV_per_atom": 60, "magnetic_order": "none"}, "notes_on_the_results": {"notes": ["The plasma frequency is 3.07 eV along c, 2.82 along a and 2.81 along b, with a root mean square of 2.90. On their own k-mesh, these sums have 0.45 states per eV and atom at the Fermi level.", "The resistivity times λ is 21.3 × 10⁻¹⁶ Ω m² along c, 26.0 along b and 26.8 along a, with a harmonic mean of 24.4."]}, "run_times": {"this_property": ["r²SCAN single point with band energies, 5 runs (16 atoms, 180 k-points): from 11 s (bands at 60 k-points) to 33 s (bands at 320 k-points) on 16 vCPUs (AMD EPYC), summing to 1.8 min.", "BoltzTraP2, band interpolation and Boltzmann transport, 3 runs (16 atoms, 8 bands): from 3 s (60 irreducible k-points) to 4 s (321 irreducible k-points) on 4 vCPUs (AMD EPYC), summing to 11 s.", "Together these used 29 vCPU-minutes."]}}